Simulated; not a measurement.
{"formula": "Y4Ti3GeO14", "space_group": "R-3m", "property": "point defect", "of": {"defect": "Mg on Y's site", "site": ["Y", "3a", 0, 0, 0]}, "method": {"name": "HSE06 supercell at one k-point, with the atoms held where r²SCAN left them after a search in PBEsol, and corrected for its size", "program": "VASP 6.6.1, with our DFT code for the band gap and the permittivities, and pydefect 0.10.1 for the correction", "known_error": "Only two deep acceptors' levels were checked, which were 0.06 and 0.13 eV deeper than measured; it binds localised holes less deeply than our study in r²SCAN, by up to 2 eV in the widest gaps."}, "notes": ["This Mg has no valence electron left to give once the defect's charge is −1, so at +1 the further holes are on the host's atoms. Only the nearest neighbours are listed, so longer bonds may be left out.", "In such a compound of Ti, HSE06's gap may be too wide as well as too narrow, and the levels' depths err with it.", "The remaining notes are on the crystal's structure and ground state.", "In a wide-gap oxide of Ti, V, Nb, Ta, Mo or W, the gap in r²SCAN is typically 0 to 15% below the measured edge of absorption, by our tests."], "caution": "Some of these results are doubtful; see the notes after them.", "values": {"host_band_gap_eV": 4.49, "stable_charges": null, "transition_levels": [{"charges": "+2/+1", "above_valence_band_eV": null, "below_conduction_band_eV": null}, {"charges": "+1/-1", "above_valence_band_eV": null, "below_conduction_band_eV": null}]}, "structure": {"cell": {"a": 7.116, "c": 17.373}, "sites": [["Y", "3a", 0, 0, 0], ["Y", "9d", 0.5, 0, 0.5], ["Ti", "9e", 0.5, 0, 0], ["Ge", "3b", 0, 0, 0.5], ["O", "6c", 0, 0, 0.1255], ["O", "18h", 0.132, 0.868, 0.4435], ["O", "18h", 0.1362, 0.8638, 0.6949]], "relaxed_in": "r²SCAN", "starting_structure": "a guess, made by putting other elements into another crystal's structure, and relaxing or resizing it with learned potentials"}, "ground_state": {"method": "r²SCAN", "program": "our DFT code", "energy_above_hull_meV_per_atom": 6, "magnetic_order": "none"}, "notes_on_the_results": {"notes": ["Charges from +3 to −1 were calculated, in a supercell of 88 atoms whose images lie 10.1 Å apart. There, at one mean-value k-point, away from Γ, VASP relaxed 16 defect structures with PBEsol, and then, with r²SCAN, the best at each charge that the defect held. A relaxation stops, often at its first step in the second functional, once it is predicted to gain under 4 meV more in the first or 8 meV in the second, and that gain is counted. One that runs out of steps may have up to 50 meV left. The size correction (after Kumagai and Oba) uses a static permittivity of 42 to 103 by axis. Of two sites it is on the one that is lowest at a charge of −1, by 0.08 eV in PBEsol. Its other charges were started only there, and on another site its levels may differ.", "VASP then ran HSE06 on four of the defect's structures and on the perfect cell, with the atoms held. Those are the states that were stable in r²SCAN or might become so, and the hybrid hasn't tested any other charge. The valence-band top is the perfect cell's highest level, moved by r²SCAN's step from its k-point to the true top, and the gap of 4.5 eV is HSE06's by our DFT code.", "The study in r²SCAN has these doubts. The closed shell at a charge of +1 came out unstable beside a stable open one, from whose structure it wasn't started. So a lower form or spin of it may have been missed, and its energy and levels aren't settled. A hole traps itself beside it by 0.41 eV, and in the perfect crystal by 0.52 eV, so the defect hardly binds it, and the energy and levels at a charge of 0 aren't counted. The hybrid ran only on its structures, so a level beside a charge of +1 and 0 isn't settled here either.", "As the Fermi level rises through the gap, the defect's charge seems to go from +2 to +1, then −1. (+2/+1) isn't settled, and came out 0.39 eV above the valence-band top and 4.10 eV below the conduction-band bottom. (+1/−1) isn't settled, and came out 0.42 eV above the valence-band top and 4.07 eV below the conduction-band bottom. It takes more than one electron at once, but there the charge 0 lies 0.02 eV higher, so near that a negative U isn't shown.", "Counting from the valence-band top, the study from r²SCAN's energies, in the same gap, has (+2/0) at 0.39 eV; (0/−1) at 0.41 eV. That study's energy at a charge of 0 isn't plain r²SCAN's, whose self-interaction tends to spread a carrier. The trapped hole's energy is taken from its orbital, as calculated in the same structure without that carrier. Not all of that study's levels are settled.", "At a charge of −1, it has 5 O at 2.00 to 2.30 Å, where Y had 8 O at 2.18 to 2.48 Å (of which 3 O are now 2.93 to 3.23 Å away), and lies 0.5 Å off the site. At a charge of +1, it has 6 O at 1.95 to 2.26 Å, where Y had 8 O at 2.18 to 2.48 Å (of which 2 O are now 3.03 to 3.12 Å away), and lies 0.6 Å off the site, and one O atom has moved 1.5 Å towards the defect's site, and two O have formed a bond of 1.49 Å. At a charge of +2, with one unpaired electron and 52% of the atoms' spin on one O, it has 6 O at 1.98 to 2.21 Å, where Y had 8 O at 2.18 to 2.48 Å (of which 2 O are now 2.98 to 3.04 Å away), and lies 0.7 Å off the site, and one O atom has moved 1.4 Å towards the defect's site, and two O have formed a bond of 1.42 Å.", "At a charge of +2, HSE06 leaves a force of 1.6 eV/Å, net of any in the perfect cell, on an atom, so that state might gain up to some tenths of an eV by relaxing. With self-interaction taken out, the study in r²SCAN traps a hole 0.41 eV from the valence-band top, at a charge of 0. Methods can differ by half an eV or more on such a carrier, even on one structure."]}, "run_times": {"this_property": ["Our DFT code, r²SCAN single point (22 atoms, 50 k-points): 5 s on 4 vCPUs (AMD EPYC).", "Our DFT code, HSE06 single point with band energies (22 atoms, 3×3×3 k-mesh, bands at 2 k-points): 47 s on 16 vCPUs (AMD EPYC).", "Our DFT code, r²SCAN single point with band energies (22 atoms, 4×4×4 k-mesh, bands at 4 k-points): 7 s on 4 vCPUs (AMD EPYC).", "Our DFT code, r²SCAN DFPT Γ-point phonons, permittivity and Born charges with their ground state (22 atoms, 50 k-points, further k-points of its own for the field's response): 40 s on 16 vCPUs (AMD EPYC).", "pydefect, finite-size charge corrections, 28 runs: 2 to 4 s each on 4 vCPUs, summing to 69 s.", "Its runs, timed or not, include those on the perfect crystal, and the semilocal search for the defect's structures."]}}